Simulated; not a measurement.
{"formula": "Sc4Pt5In", "space_group": "P4/mmm", "property": "surface energy and work function", "of": {"face": "(1 0 1)", "terminations": ["half a plane of ScPt, with PtIn at 0.64 Å beneath it as cut", "half a plane of ScPt, with ScPt at 0.64 Å, ScPt at 1.30 Å and ScPt at 1.94 Å beneath it as cut"]}, "method": {"name": "r²SCAN on a slab", "program": "dft", "known_error": "In our r²SCAN tests, work functions were 0.2 eV too low on average and up to 0.7 (37 faces of 16 crystals), and five elements' mean surface energies within 21% of measurement; compounds' are untested."}, "notes": ["The surface stress is rough: in our test on one face of a metal, it went from 0.8 to 1.9 N/m with the mesh and the thickness.", "The cut leaves half of one plane on each side, and a face that ends in a whole plane can have very different values.", "The cut breaks 29.1 Sc–Pt (2.78 to 2.86 Å), 12.7 Pt–Pt (3.19 to 3.30 Å), 10.0 Sc–Sc (3.30 Å), 7.3 Pt–In (2.89 Å), 1.8 In–In (3.30 Å) and 0.9 Sc–In (3.23 Å) bonds per nm², for the two new faces together.", "The slab's two sides differ, so its energy and stress are their means, and any pair of numbers is in the order of the terminations.", "The slab is bare and stoichiometric. A learned potential (PET-OMat) chose its cut and starting positions, from which r²SCAN relaxed it, with its middle held. A reconstruction may have been missed, and no other thickness was tried.", "The values leave out spin–orbit coupling."], "caution": "Some of these results are doubtful; see the notes after them.", "structure": {"cell": {"a": 3.296, "c": 16.336}, "sites": [["Sc", "2g", 0, 0, 0.1007], ["Sc", "2g", 0, 0, 0.3024], ["Pt", "1c", 0.5, 0.5, 0], ["Pt", "2h", 0.5, 0.5, 0.2006], ["Pt", "2h", 0.5, 0.5, 0.3957], ["In", "1b", 0, 0, 0.5]], "relaxed_in": "r²SCAN", "starting_structure": "a calculated one from the Alexandria database", "slab": {"atoms": 80, "thickness_A": 12.9, "surface_cell": {"a": 6.59, "b": 16.67, "gamma": 90.0}}}, "values": {"mean_surface_energy_J_per_m2": 1.67, "work_function_eV": [3.88, 3.68], "mean_tensile_surface_stress_averaged_over_directions_N_per_m": 1.2, "outer_atoms_move_out_from_slab_middle_A": [{"Sc": -0.24, "Pt": -0.25}, {"Sc": -0.41, "Pt": -0.33}]}, "ground_state": {"method": "r²SCAN", "program": "dft", "energy_above_hull_meV_per_atom": 33, "magnetic_order": "none"}, "notes_on_the_results": {"notes": ["Relaxing moves In atoms by up to 2.6 Å, so the values are of a face that has rearranged, and may no longer end as it was cut.", "Another cut of this face gives 1.74 J/m², as the mean of its two sides.", "Another cut of this face gives 1.68 J/m².", "The remaining notes are on the crystal's structure and ground state.", "Another structure of this formula, one from our own calculations in space group P4/m, lies 33 meV per atom below the crystal."]}, "run_times": {"this_property": ["The learned potential PET-OMat, first guess at the structure, which DFT may not use (10 atoms): 8 s on 4 vCPUs (AMD EPYC).", "The learned potential PET-OMat, screening and relaxations of candidate slabs, 3 runs (at most 112 atoms): from 36 s (1 face) to 3.4 min (15 faces) on 16 vCPUs (AMD EPYC), summing to 5.5 min.", "r²SCAN relaxation in a fixed cell, 5 runs (cell with vacuum): from 10 s (20 atoms, 64 k-points, 4 steps) to 8.2 min (80 atoms, 18 k-points, 6 steps) on 16 vCPUs, summing to 15 min.", "r²SCAN single point, 9 runs: from 17 s (20 atoms, 144 k-points, cell with vacuum) to 8.1 min (80 atoms, 36 k-points, cell with vacuum) on 16 vCPUs, summing to 24 min.", "Together these used 12 vCPU-hours.", "These runs were for 5 cuts of its faces together."]}}